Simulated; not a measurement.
{"property": "how strain changes a hop's barrier", "host": "diamond", "formula": "C", "defect": "Ge on a site of C paired with a vacancy of C", "symbol": "Ge_C–v_C", "method": "Plane-wave PAW DFT, in a supercell of 256 sites with one k-point away from Γ, Gaussian smearing of 0.01 eV and no symmetry, at 0 K and without vibrations, dispersion or spin–orbit coupling. The starts are the lowest form and the highest saddle of the lowest path for long-range travel that a search with elastic bands had found in r²SCAN, without strain and with an older build. That path keeps the vacancy within 3.0 Å of the guest. r²SCAN relaxed the atoms to 0.005 eV/Å without strain, and to 0.01 at each strain of the series. The saddle, to twice those forces, came from a minimum-mode search that tested its curvature and order once but not its ends, and was mostly followed by relaxations across that mode and our own Newton steps along it. HSE06 and PBEsol each moved the atoms again, without strain. Each method has its own lattice and elastic constants, and its cutoff's middle is 450 eV in r²SCAN, 390 eV in HSE06 and 390 eV in PBEsol. Each relaxed cell was searched for lower electronic states. A strained one starts from the unstrained structure and magnetic order, so another form may come lower under strain. Dipoles come from the stress less the perfect supercell's, averaged over the defect's own symmetry. Charged formation energies have Kumagai and Oba's correction, with r²SCAN's static permittivity and its slope in the strain. Their dipoles take the band edge's own slope, in place of the program's estimated offset. A barrier is a plain difference of energies.", "known_error": "This kind missed its check against measurements. The main methods missed five measured migration volumes, all small, by 93% of their mean size on average. Only one was in a host with a gap, germanium, where r²SCAN has the right sign but over twice the size. No saddle's anisotropy was checked. A migration volume can depend on the supercell's size, mostly in oxides and Ge. In r²SCAN a larger supercell changed 13 of 77 migration volumes by over 10% and 0.5 Å³, with a median of 19% among those. Ten of them were among the 32 in oxides, and two among the five in Ge.", "definitions": "Strain and stress are positive in tension. The conventional cell's a lies along x and its b in the plane of x and y, and tensors are listed as xx, yy, zz, yz, xz and xy. The elastic dipole is minus the formation energy's slope in the strain, with the atoms' chemical potentials fixed. The relaxation volume is that energy's slope in the pressure, where 1 Å³ is 6.24 meV/GPa. It's the crystal's change of volume at a fixed number of sites. An atom's listed neighbours are only its nearest, and may leave out bonds that are over about a tenth longer. So these volumes and the series leave out the new site that a vacancy's atom may take elsewhere, which its formation volume and enthalpy would include. A charged defect's values depend on where its electrons go, and have the Fermi level tied to the valence band's top unless they name the conduction band. Where a strain splits either edge, dipoles and slopes take its mean. The barrier is the saddle's energy over the lowest form's, which needn't lie beside it, and leaves out the defect's formation. The migration dipole is the saddle's less the mean over the lowest form's orientations, and a positive migration volume means that pressure raises the barrier. Under biaxial strain the crystal is a film on the named plane with a free face, and under uniaxial stress a bar along the named direction with free sides, both by linear elasticity. Slopes are for the printed orientation under each equivalent plane or direction. The series takes at each sign the one that lowers the energy most, as if the defect could turn, and does so for the form and the saddle separately, so it gives the easiest copy of this hop, which needn't be enough for long-range travel. The barrier's slopes hold only while a strain splits the lowest form's orientations by less than kT.", "notes": ["This charge needn't be the stable one at a given Fermi level.", "The series changes the barrier by more than the margin at which the search met another saddle on this path. No such rival was strained, so at the larger strains this needn't be the barrier to travel."], "host_crystal": {"space_group": "Fd-3m", "a_b_c_Å": {"r²SCAN": [3.56, 3.56, 3.56], "HSE06": [3.545, 3.545, 3.545], "PBEsol": [3.554, 3.554, 3.554]}, "volume_per_atom_Å3": {"r²SCAN": 5.64, "HSE06": 5.57, "PBEsol": 5.61}, "bulk_modulus_GPa": {"r²SCAN": 451, "HSE06": 471, "PBEsol": 451}, "elastic_constants_in_r²SCAN_GPa": {"C11": 1113, "C12": 120, "C44": 588}, "band_gap_eV": {"r²SCAN": 4.36, "HSE06": 5.33, "PBEsol": 4.03}, "gap_under_pressure_meV_per_GPa": {"r²SCAN": 5.1, "HSE06": 5.3, "PBEsol": 5.0}}, "lowest_form": {"charge": -2, "net_spin_μB": 0, "structure_in_r²SCAN": {"point_group_within_0.04_Å": "-3m", "in_words": "One Ge lies between the sites, with 6 C at 2.00 Å. A site of C, which in the perfect crystal has 4 neighbours at a mean 1.54 Å, is empty, with 3 C at 1.64 Å from its middle. A second has the same distances.", "nearest_atoms_Å": ["Ge 0.00 0.00 0.00", "C 0.57 -1.36 -1.36", "C 1.36 1.36 -0.57", "C -1.36 0.57 -1.36", "C 1.36 -0.57 1.36", "C -0.57 1.36 1.36", "C -1.36 -1.36 0.57"]}, "Bader_charges_and_volumes_in_r²SCAN": "Ge +1.83 e and 7.0 Å³", "elastic_dipole_eV": {"r²SCAN": [16.2, 16.2, 16.2, -16.5, -16.5, -16.5], "HSE06": [16.8, 16.8, 16.8, -16.6, -16.6, -16.6], "PBEsol": [15.8, 15.8, 15.8, -15.6, -15.6, -15.6]}, "relaxation_volume_Å3": {"r²SCAN": 5.8, "HSE06": 5.7, "PBEsol": 5.6}, "relaxation_volume_with_the_Fermi_level_at_the_conduction_band_Å3": {"r²SCAN": 4.1, "HSE06": 4.0, "PBEsol": 4.0}}, "saddle": {"charge": -2, "net_spin_μB": 0, "structure_in_r²SCAN": {"point_group_within_0.04_Å": "mm2", "in_words": "One Ge lies between the sites, with 1 C at 1.70 Å, 4 C at 1.94 Å and 2 C at 2.11 Å. One C has 2 C at 1.42 Å and 1 Ge at 1.70 Å, and lies 0.44 Å from a site of C, which in the perfect crystal has 4 neighbours at a mean 1.54 Å. A site of C, which in the perfect crystal has 4 neighbours at a mean 1.54 Å, is empty, with 4 C at 1.59 to 1.83 Å from its middle. A second has the same distances.", "nearest_atoms_Å": ["C 0.00 -1.09 0.00", "Ge 0.00 0.61 0.00", "C -0.92 -1.67 0.92", "C 0.92 -1.67 -0.92", "C 1.77 -0.75 1.77", "C -1.77 -0.75 -1.77", "C -0.13 1.25 1.83", "C 0.13 1.25 -1.83", "C 1.83 1.25 -0.13", "C -1.83 1.25 0.13", "C 1.00 2.17 -1.00", "C -1.00 2.17 1.00"]}, "Bader_charges_and_volumes_in_r²SCAN": "Ge +1.93 e and 6.6 Å³; C -0.50 e and 7.1 Å³", "elastic_dipole_eV": {"r²SCAN": [16.3, 61.8, 16.3, 0.0, -23.5, 0.0], "HSE06": [16.6, 62.9, 16.6, 0.0, -24.6, 0.0], "PBEsol": [16.3, 59.1, 16.3, 0.0, -23.0, 0.0]}, "relaxation_volume_Å3": {"r²SCAN": 11.2, "HSE06": 10.9, "PBEsol": 10.9}, "relaxation_volume_with_the_Fermi_level_at_the_conduction_band_Å3": {"r²SCAN": 9.5, "HSE06": 9.2, "PBEsol": 9.3}}, "hop": {"largest_moves_between_its_ends": "Ge by (1.3, 0.0, 1.3) Å and C by (-0.7, 0.0, -0.7) Å", "barrier_eV": {"r²SCAN": 8.19, "HSE06": 8.63, "PBEsol": 7.89}, "migration_dipole_eV": {"r²SCAN": [0.1, 45.6, 0.1, 0.0, -23.5, 0.0], "HSE06": [-0.2, 46.1, -0.2, 0.0, -24.6, 0.0], "PBEsol": [0.5, 43.4, 0.5, 0.0, -23.0, 0.0]}, "migration_volume_Å3": {"r²SCAN": 5.4, "HSE06": 5.2, "PBEsol": 5.3}, "slopes_of_the_barrier": {"meV_per_%_of_biaxial_strain": {"(0 0 1), (1 0 0)": {"r²SCAN": -456, "HSE06": -459, "PBEsol": -438}, "(0 1 0)": {"r²SCAN": 96, "HSE06": 115, "PBEsol": 103}}, "meV_per_%_of_strain_under_uniaxial_stress": {"[1 1 0], [1 -1 0], [0 1 1], [0 1 -1]": {"r²SCAN": -225, "HSE06": -227, "PBEsol": -216}, "[1 0 -1]": {"r²SCAN": -191, "HSE06": -191, "PBEsol": -182}, "[1 0 1]": {"r²SCAN": 285, "HSE06": 305, "PBEsol": 283}}}, "classical_rates_with_an_assumed_prefactor_of_1e13_per_s": {"at_400_°C": {"log10_of_hops_per_s": {"r²SCAN": -48.4, "HSE06": -51.6, "PBEsol": -46.1}, "factor_at_1_GPa_of_pressure": {"r²SCAN": 0.56, "HSE06": 0.57, "PBEsol": 0.57}, "range_of_the_methods_in_decades": 5.5}, "at_1000_°C": {"log10_of_hops_per_s": {"r²SCAN": -19.4, "HSE06": -21.2, "PBEsol": -18.2}, "factor_at_1_GPa_of_pressure": {"r²SCAN": 0.73, "HSE06": 0.74, "PBEsol": 0.74}, "range_of_the_methods_in_decades": 2.9}}}, "agreement_of_the_methods": "Each of the defect's volumes and slopes has 3 methods. Of the 10 that aren't close to zero, they agree on every sign, and their range is a median 5% of the largest size.", "series_in_r²SCAN": {"hydrostatic_pressure": {"volume_change_%": [-1.5, 0.0, 1.5], "pressure_GPa": [6.97, 0.0, -6.56], "lowest_form": {"mean_distance_from_Ge_to_its_6_nearest_C_Å": [1.993, 2.004, 2.015], "mean_distance_from_an_empty_site_of_C_to_its_neighbours_less_any_that_has_left_its_site_Å": [1.633, 1.642, 1.652]}, "saddle": {"mean_distance_from_Ge_to_its_1_nearest_C_Å": [1.691, 1.698, 1.705], "mean_distance_from_an_empty_site_of_C_to_its_neighbours_less_any_that_has_left_its_site_Å": [1.702, 1.713, 1.724]}, "barrier_eV": [8.424, 8.194, 7.966]}, "biaxial_strain_on_(0 0 1)_unless_another_is_named": {"strain_%": [-2.0, -1.0, 0.0, 1.0, 2.0], "stress_GPa": [-26.07, -12.54, 0.0, 11.62, 22.38], "volume_change_per_unit_strain": 1.78, "lowest_form": {"mean_distance_from_Ge_to_its_6_nearest_C_Å": [1.979, 1.992, 2.004, 2.017, 2.03], "mean_distance_from_an_empty_site_of_C_to_its_neighbours_less_any_that_has_left_its_site_Å": [1.62, 1.631, 1.642, 1.654, 1.666]}, "saddle": {"plane": ["(0 1 0)", "(0 1 0)", null, "(0 0 1)", "(0 0 1)"], "mean_distance_from_Ge_to_its_1_nearest_C_Å": [1.688, 1.693, 1.698, 1.709, 1.719], "mean_distance_from_an_empty_site_of_C_to_its_neighbours_less_any_that_has_left_its_site_Å": [1.688, 1.7, 1.713, 1.726, 1.741]}, "barrier_eV": [7.969, 8.09, 8.194, 7.738, 7.281]}, "uniaxial_stress_along_[1 1 0]_unless_another_is_named": {"strain_%": [-1.0, 0.0, 1.0], "stress_GPa": [-12.3, 0.0, 11.54], "volume_change_per_unit_strain": 0.88, "lowest_form": {"direction": ["[1 1 0]", null, "[1 -1 0]"], "mean_distance_from_Ge_to_its_6_nearest_C_Å": [1.998, 2.004, 2.01], "mean_distance_from_an_empty_site_of_C_to_its_neighbours_less_any_that_has_left_its_site_Å": [1.64, 1.642, 1.651]}, "saddle": {"direction": ["[1 0 1]", null, "[1 1 0]"], "mean_distance_from_Ge_to_its_1_nearest_C_Å": [1.696, 1.698, 1.706], "mean_distance_from_an_empty_site_of_C_to_its_neighbours_less_any_that_has_left_its_site_Å": [1.706, 1.713, 1.717]}, "barrier_eV": [8.068, 8.194, 8.153]}}, "run_times": ["r²SCAN relaxation and search for lower states of the perfect supercell, in the DFT code (256 atoms): 114 s on 8 vCPUs (AMD EPYC).", "r²SCAN relaxation and search for lower states, in the DFT code (255 atoms): 197 s on 8 vCPUs (Intel Xeon).", "r²SCAN relaxations and searches for lower states under strain of the perfect supercell, in the DFT code, 6 runs (256 atoms): 117 to 241 s each on 8 vCPUs (AMD EPYC).", "r²SCAN relaxations and searches for lower states under strain, in the DFT code (255 atoms): 953 s on 8 vCPUs (Intel Xeon).", "r²SCAN saddle search and search for lower states, in the DFT code (255 atoms): 468 s on 8 vCPUs (AMD EPYC).", "r²SCAN saddle searches and searches for lower states under strain, in the DFT code (255 atoms): 2,970 s on 8 vCPUs (Intel Xeon).", "HSE06 relaxation and search for lower states of the perfect supercell, in the DFT code (256 atoms): 571 s on 8 vCPUs (AMD EPYC).", "HSE06 relaxation and search for lower states, in the DFT code (255 atoms): 21 s on one H200.", "HSE06 saddle search and search for lower states, in the DFT code (255 atoms): 22 s on one H200.", "PBEsol relaxation and search for lower states of the perfect supercell, in the DFT code (256 atoms): 39 s on 8 vCPUs (AMD EPYC).", "PBEsol relaxation and search for lower states, in the DFT code (255 atoms): 79 s on 8 vCPUs (Intel Xeon).", "PBEsol saddle search and search for lower states, in the DFT code (255 atoms): 68 s on 8 vCPUs (Intel Xeon)."]}